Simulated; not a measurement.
{"formula": "V12AlSn3", "space_group": "Pmmm", "property": "altermagnetism and spin splitting", "method": {"name": "r²SCAN", "program": "dft", "known_error": "Its classing of a given order agreed with a second analysis for all 137 antiferromagnets in our tests, so it is as sure as the calculated order and structure."}, "notes": ["In the calculated order, spins are opposed in all of the V1–V1 pairs at 2.39 Å and in all of the V3–V3 pairs at 2.40 Å. An element's sites are numbered as they come in the structure. The real crystal's pattern can be another.", "The values leave out spin–orbit coupling.", "The remaining notes are on the crystal's structure and ground state.", "r²SCAN can give a metal moments that are too large, or that the real one lacks, and can choose the wrong order."], "caution": "The crystal's structure or ground state is in some doubt; see the notes after the results.", "values": {"is_altermagnet": false, "largest_spin_moment_within_a_sphere_μB": 1.45}, "structure": {"cell": {"a": 4.977, "b": 4.968, "c": 9.978}, "sites": [["V", "2i", 0.2599, 0, 0], ["V", "2j", 0.2477, 0, 0.5], ["V", "2r", 0, 0.5, 0.1202], ["V", "2r", 0, 0.5, 0.375], ["V", "4v", 0.5, 0.2531, 0.2424], ["Al", "1f", 0.5, 0.5, 0], ["Sn", "1h", 0.5, 0.5, 0.5], ["Sn", "2q", 0, 0, 0.2489]], "relaxed_in": "r²SCAN", "starting_structure": "a calculated one from the Materials Project"}, "ground_state": {"method": "r²SCAN", "program": "dft", "energy_above_hull_meV_per_atom": 33, "magnetic_order": "antiferromagnetic"}, "notes_on_the_results": {"notes": ["It isn't an altermagnet, since an inversion takes one spin's atoms to the other's, which makes the two spins' bands the same at every k-point. None of the orders that were searched is one.", "The remaining notes are on the crystal's structure and ground state.", "In its magnetic order, a distortion strains the crystal by up to 0.2% and shifts atoms by up to 0.07 Å, which is averaged out in the structure that is given."]}}